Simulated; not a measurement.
{"formula": "Pb3Al2F12", "space_group": "P2_1/c", "property": "refractive index and optical absorption", "method": {"name": "r²SCAN with spin–orbit coupling, by independent particles, with the shift that would give HSE06's gap without the coupling, and without excitons, local fields or phonons", "program": "dft", "known_error": "In our tests it missed 15 measured gaps of compounds of Tl, Pb or Bi by 0.4 eV on average, mostly too low, and eight refractive indices were 4% too high."}, "notes": ["Each transition is smeared by 0.1 eV, which limits how well an onset is placed.", "In our tests on five halides of Tl or Pb, HSE06's gap with the coupling was 0.4 to 1.0 eV narrower than the measured one.", "The remaining notes are on the crystal's structure and ground state.", "Without spin–orbit coupling, the gap in r²SCAN of a halide of Tl or Pb is typically about 10% too narrow.", "With spin–orbit coupling a gap in r²SCAN is usually too narrow, so it needn't be nearer the real one than the gap without."], "caution": "The crystal's structure or ground state is in some doubt; see the notes after the results.", "values": {"refractive_index_at_long_wavelengths": 1.69, "electronic_permittivity": 2.84, "refractive_index_at_589_nm": 1.71, "refractive_index_at_589_nm_by_polarisation": {"perpendicular to the bc plane": 1.7, "along c": 1.71, "along b": 1.72}, "birefringence_at_long_wavelengths": 0.013, "birefringence_at_589_nm": 0.013, "abbe_number": 42, "onset_of_direct_absorption_at_1_per_μm_eV": 6.13, "onset_above_band_gap_eV": 0.04, "onset_of_direct_absorption_at_10_per_μm_eV": 6.22, "direct_absorption_at_589_nm_per_μm": 0, "efficiency_of_an_ideal_solar_cell_0.5_μm_thick_by_direct_absorption_percent": 0.0}, "structure": {"cell": {"a": 9.424, "b": 9.576, "c": 13.72, "beta": 132.63}, "sites": [["Pb", "4e", 0.1554, 0.1158, 0.171], ["Pb", "4e", 0.2118, 0.5023, 0.0016], ["Pb", "4e", 0.2689, 0.7153, 0.2866], ["Al", "4e", 0.2285, 0.1383, 0.9183], ["Al", "4e", 0.4457, 0.6496, 0.6276], ["F", "4e", 0.052, 0.6338, 0.0576], ["F", "4e", 0.0659, 0.0819, 0.9372], ["F", "4e", 0.063, 0.2299, 0.3011], ["F", "4e", 0.1356, 0.0147, 0.7921], ["F", "4e", 0.2402, 0.7152, 0.4666], ["F", "4e", 0.28, 0.5351, 0.8417], ["F", "4e", 0.2995, 0.5967, 0.6599], ["F", "4e", 0.3382, 0.2363, 0.5489], ["F", "4e", 0.3427, 0.0815, 0.7179], ["F", "4e", 0.4015, 0.2022, 0.906], ["F", "4e", 0.4134, 0.0175, 0.0489], ["F", "4e", 0.4841, 0.6775, 0.1941]], "relaxed_in": "r²SCAN", "starting_structure": "a measured one from the Crystallography Open Database"}, "ground_state": {"method": "r²SCAN", "program": "dft", "energy_above_hull_meV_per_atom": 0, "magnetic_order": "none"}, "notes_on_the_results": {"notes": ["Every transition is moved up by 0.91 eV, which without the coupling would make the least direct gap 6.69 eV, as in HSE06. The coupling narrows r²SCAN's least direct gap by 0.56 eV, to 5.22 eV, which the shift makes 6.13 eV. It narrows r²SCAN's band gap by 0.57 eV, and the same change turns the 6.65 eV in HSE06 into 6.09 eV.", "The polarisations' onsets lie close together: their spread, from where one reaches 1 per μm to where all do, is 0.01 eV.", "Up to 13 eV, the mean ε₂, smoothed by 0.1 eV, has peaks of 4.0 at 6.8 eV and 3.8 at 8.5 eV.", "Without the coupling, by the same functional and shift, absorption would reach 1 per μm at 6.69 eV, which is 0.04 eV above its band gap of 6.65 eV; the spread between polarisations would be 0.15 eV; the index at 589 nm would be 1.69; the Abbe number would be 48.5; a film's efficiency would be 0.0%.", "The remaining notes are on the crystal's structure and ground state.", "The ground state's band edges weren't searched for again with spin–orbit coupling, so its gap with that may be too wide."]}, "run_times": {"this_property": ["r²SCAN single point (68 atoms, 12 k-points): 12 s on 16 vCPUs (AMD EPYC).", "HSE06 single point with band energies (68 atoms, 8 k-points, bands at 5 k-points): 50 s on 32 vCPUs (Intel Xeon).", "r²SCAN+SOC single point with band energies (68 atoms, 12 k-points, with a search for the band edges over many further k-points): 88 s on 16 vCPUs (AMD EPYC).", "r²SCAN+SOC single point with independent-particle optics (68 atoms, 16 k-points, 128-point k-mesh for the optics, 948 bands): 21 min on 16 vCPUs (AMD EPYC).", "r²SCAN single point with independent-particle optics, 2 runs (68 atoms, 474 bands): 1.9 min (3×3×3 k-mesh, k·p interpolation between the k-points) and 1.9 min (16 k-points, 128-point k-mesh for the optics) on 16 vCPUs (AMD EPYC).", "Together these used 7.6 vCPU-hours."]}}